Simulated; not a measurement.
{"material": "amorphous SiO₂/largely crystalline HfO₂ with an oxide layer of 50% Dy and 50% Y", "family": "dipole layers between amorphous silica and largely crystalline hafnia", "design": {"dopant": "Dy", "codopant": "Y", "share": 50}, "added_cations_1e14_per_cm2": {"Dy": 3.63, "Y": 3.63}, "method": "Learned potentials made this structure. NEP89 quenched the two films, and PET-MAD relaxed them, and then, with every mass set to 25 u, melted the middle of the stack at 5000 K, held it at 3200 K for 4.5 ps, cooled it to 1400 K in 9 ps and then to 100 K, and relaxed it. r²SCAN in our DFT code at 500 eV (PAW, Γ point, dipole correction) then relaxed it for up to 12 steps, towards 0.12 eV/Å. Atoms tagged 0 stayed where the potentials put them, and those tagged 2 moved as one body. The undoped stacks' and crystalline oxides' values were calculated beforehand in our DFT code, with the same PAW files. A threshold shift is the vacuum step of a blank, which is the same stack with a layer of HfO₂, less this stack's. The learned potential is poor for open 4f shells, so it melted Y in place of Dy, and only the DFT relaxation tells the two apart. There Dy is trivalent, with its 4f electrons held in the core, so their levels are left out of the gap.", "check_against_measurements": "This method missed its check: for six elements, differences between mean shifts were 0.32 V off, where 0.25 was allowed and predicting no change gives 0.44. That supports a large change's direction, and not its size. The other quantities are unchecked. Measured with Dy alone, in other stacks: about −0.25 V from a 1 nm cap, of which an unknown share reached the interface (Van Elshocht et al., Journal of Vacuum Science and Technology B 27, 209, 2009). Measured with Y alone, in other stacks: −0.14 V for 0.1 nm of its oxide, and −0.22 V for 0.7 nm (Zheng et al., IEEE Transactions on Electron Devices, 2022).", "limits": "There is no silicon channel, gate metal or fixed charge, and the layer was put at the interface by hand. The potentials have no explicit long-range electrostatics. PET-MAD's energies favour large dipoles more than r²SCAN's do, so it probably exaggerates differences between layers. The slab's free faces can set its gap. The melt's height is fixed by an assumed volume for each oxide, which the added thickness mostly repeats.", "note": "This is one small glass. Its step scatters from glass to glass by 0.6 to 1.2 V, depending on the layer, so only the mean of many is a prediction. A state's shares are as our DFT code divides it among the atoms, and another division would give other shares.", "caution": "Some of these results are doubtful; see the notes after them.", "zero_of_the_shifts": "The blank only adds HfO₂ to HfO₂, which should shift nothing, yet its vacuum step lies 0.26 ± 0.05 V from that of the stack with no layer, for an unknown cause. So the zero of these shifts is unsure by about that much, and those from the blank were mostly more negative than the measured ones.", "threshold_shift_of_all_cells_V": {"mean": -0.301, "standard_error": 0.07, "cells": 128, "mean_from_the_stack_with_no_layer": -0.036}, "r2SCAN": {"vacuum_step_hafnia_less_silica_eV": -1.282, "slab_gap_eV": 4.399, "highest_filled_state_shares": {"O": 0.95, "Si": 0.0, "Hf": 0.05, "Dy": 0.0, "Y": 0.0}, "lowest_empty_state_shares": {"O": 0.5, "Si": 0.01, "Hf": 0.42, "Dy": 0.02, "Y": 0.05}, "threshold_shift_V": -0.547, "largest_force_left_eV_per_angstrom": 0.142, "dopants": {"Dy": {"effective_coordination_number": 5.27, "oxygen_bond_angstrom": 2.27, "share_of_its_oxygens_on_Si": 0.52, "share_of_its_oxygens_on_Hf": 0.48}, "Y": {"effective_coordination_number": 4.98, "oxygen_bond_angstrom": 2.26, "share_of_its_oxygens_on_Si": 0.38, "share_of_its_oxygens_on_Hf": 0.62}}, "Si_O_Si_bridges": 42, "oxygens_on_one_Si": 12, "O_O_bonds": 0}, "structure_from_the_learned_potentials": {"cell_angstrom": [10.5, 10.5, 29.0], "elements": "O O Si O O Si O O O O Si Si O Si O O Si Si Si O Si O O O Si Si O O O O Si Si O O O O Si O O O O O Si O Si Si O Si O O O O Si O O O O O O O O Si O Si Si Si O O Si O O O O O Hf O O O O O O Hf Hf Hf Hf O Hf Hf O O O O O O O Hf O Hf O O O O O O Hf O Hf Hf O O Hf O Hf O O O O O Hf Hf Hf O O Hf O O O Hf O O O Hf Hf O O Hf O O O O Hf Hf O O Dy Y O O Y O O O O Dy O Y O O O O Y Dy Dy O", "tags": "10011100110111100111001010010100011010000001010000110001011001111111010121122121211112211111222221211221122211222122111111112222111221221211222211111111111111111111", "positions_angstrom": [[1.962, 5.18, 11.888], [4.109, 6.675, 7.267], [1.584, 4.051, 7.79], [8.968, 10.098, 12.078], [7.501, 5.035, 10.94], [1.059, 4.15, 10.988], [2.352, 7.379, 5.513], [8.678, 5.124, 7.407], [3.17, 2.393, 9.717], [8.761, 3.299, 9.458], [1.629, 8.667, 6.234], [5.079, 6.752, 12.458], [2.575, 10.034, 12.337], [1.468, 9.013, 9.403], [6.107, 0.82, 14.287], [1.655, 8.47, 7.86], [7.398, 9.168, 8.323], [2.804, 8.531, 12.001], [9.362, 9.879, 13.634], [9.117, 8.312, 14.006], [3.836, 0.393, 6.092], [2.869, 3.189, 7.322], [2.089, 7.509, 13.126], [0.127, 3.354, 7.626], [2.386, 5.899, 13.24], [7.943, 5.652, 6.043], [7.91, 9.407, 5.223], [10.45, 9.18, 9.938], [6.96, 10.434, 7.403], [2.292, 8.116, 10.496], [5.672, 6.67, 7.686], [6.789, 10.482, 5.782], [5.194, 10.15, 5.542], [2.156, 10.484, 9.417], [5.154, 6.016, 11.032], [5.534, 3.272, 6.448], [9.05, 9.055, 10.796], [0.074, 8.82, 5.746], [6.182, 8.06, 8.382], [6.534, 6.389, 6.355], [7.602, 4.289, 5.17], [2.514, 9.981, 5.84], [3.943, 3.288, 6.092], [4.77, 0.768, 10.234], [9.007, 8.393, 5.949], [7.025, 0.664, 15.575], [3.984, 0.674, 7.697], [2.973, 6.073, 6.261], [8.116, 2.613, 7.073], [3.692, 1.853, 5.338], [1.151, 2.69, 11.594], [1.482, 4.408, 9.426], [9.042, 3.619, 7.921], [3.614, 4.779, 5.438], [7.008, 1.477, 5.138], [6.805, 9.701, 19.63], [8.846, 6.849, 5.396], [4.177, 2.371, 12.35], [9.984, 4.667, 11.36], [8.65, 8.45, 7.547], [5.913, 5.393, 8.654], [3.473, 0.854, 9.191], [8.152, 2.721, 12.005], [8.638, 3.809, 10.972], [4.407, 2.31, 10.767], [6.038, 4.968, 10.206], [8.82, 7.576, 11.334], [5.571, 3.423, 10.459], [7.038, 2.917, 5.907], [7.869, 9.574, 9.791], [1.665, 5.462, 7.012], [6.346, 4.851, 16.928], [0.444, 6.025, 23.856], [8.999, 4.6, 18.059], [2.826, 4.207, 19.74], [8.084, 7.767, 21.847], [5.364, 0.771, 22.042], [10.023, 3.148, 15.858], [8.129, 2.515, 23.802], [4.263, 0.772, 18.092], [0.439, 2.526, 23.861], [5.287, 9.502, 18.341], [2.68, 7.882, 19.797], [0.119, 9.496, 18.522], [5.122, 6.173, 18.206], [0.437, 9.528, 23.862], [6.837, 4.266, 23.429], [7.763, 7.705, 19.713], [9.28, 9.495, 20.198], [4.025, 4.396, 18.138], [6.486, 7.754, 18.001], [4.045, 6.174, 20.072], [8.085, 4.264, 21.844], [8.129, 9.512, 23.808], [5.364, 4.271, 22.039], [1.586, 7.777, 23.433], [0.114, 0.773, 22.045], [2.673, 0.923, 19.417], [2.834, 7.782, 21.846], [3.906, 2.505, 20.244], [0.239, 0.134, 13.923], [8.084, 0.763, 21.849], [5.364, 7.774, 22.041], [9.212, 2.53, 20.243], [5.312, 5.123, 15.137], [0.112, 7.776, 22.046], [4.249, 2.522, 22.328], [6.835, 7.767, 23.432], [6.878, 2.51, 19.15], [1.468, 5.78, 19.927], [1.584, 0.776, 23.436], [8.134, 6.011, 23.802], [9.5, 2.52, 22.331], [7.016, 4.178, 14.359], [5.688, 2.519, 23.856], [2.88, 9.528, 23.807], [6.696, 5.817, 19.607], [1.851, 2.807, 18.738], [7.958, 4.165, 19.737], [8.372, 4.172, 16.082], [10.493, 6.037, 18.636], [1.881, 1.868, 15.173], [6.506, 10.062, 16.659], [8.152, 0.844, 19.662], [2.835, 4.274, 21.843], [2.885, 6.026, 23.797], [2.882, 2.529, 23.805], [9.502, 6.02, 22.33], [3.854, 7.974, 18.079], [9.167, 0.433, 18.01], [1.247, 7.731, 18.324], [9.498, 9.523, 22.334], [6.833, 0.766, 23.434], [4.104, 9.475, 20.124], [5.691, 6.02, 23.853], [4.252, 6.023, 22.325], [9.167, 6.017, 20.257], [0.114, 4.271, 22.045], [1.144, 5.506, 17.106], [1.583, 9.646, 19.981], [1.589, 4.274, 23.431], [4.247, 9.523, 22.332], [5.687, 9.519, 23.86], [2.835, 0.78, 21.85], [6.331, 2.512, 13.102], [2.062, 7.23, 16.276], [1.402, 0.41, 17.845], [8.476, 0.041, 14.977], [1.992, 1.395, 13.063], [7.222, 2.138, 16.282], [4.058, 5.762, 13.357], [9.169, 7.67, 18.272], [4.39, 8.16, 12.188], [1.999, 3.695, 16.187], [4.306, 3.524, 15.518], [5.331, 2.69, 17.523], [0.023, 8.991, 16.425], [6.351, 6.71, 13.431], [1.837, 5.433, 14.659], [4.217, 6.409, 16.209], [8.491, 8.193, 16.173], [0.088, 0.936, 16.037], [8.501, 6.398, 13.041], [8.699, 6.061, 15.432]]}, "structure_after_r2SCAN": {"cell_angstrom": [10.5, 10.5, 29.0], "elements": "O O Si O O Si O O O O Si Si O Si O O Si Si Si O Si O O O Si Si O O O O Si Si O O O O Si O O O O O Si O Si Si O Si O O O O Si O O O O O O O O Si O Si Si Si O O Si O O O O O Hf O O O O O O Hf Hf Hf Hf O Hf Hf O O O O O O O Hf O Hf O O O O O O Hf O Hf Hf O O Hf O Hf O O O O O Hf Hf Hf O O Hf O O O Hf O O O Hf Hf O O Hf O O O O Hf Hf O O Dy Y O O Y O O O O Dy O Y O O O O Y Dy Dy O", "tags": "10011100110111100111001010010100011010000001010000110001011001111111010121122121211112211111222221211221122211222122111111112222111221221211222211111111111111111111", "positions_angstrom": [[2.07, 5.278, 11.826], [4.109, 6.675, 7.267], [1.584, 4.051, 7.79], [9.103, 10.215, 11.937], [7.612, 5.094, 10.906], [1.126, 4.229, 10.98], [2.352, 7.379, 5.513], [8.678, 5.124, 7.407], [3.287, 2.41, 9.765], [8.81, 3.31, 9.473], [1.629, 8.667, 6.234], [5.267, 6.938, 12.339], [2.697, 10.113, 12.269], [1.522, 9.054, 9.381], [6.297, 0.758, 14.083], [1.655, 8.47, 7.86], [7.398, 9.168, 8.323], [2.933, 8.619, 11.932], [9.602, 10.003, 13.446], [9.451, 8.425, 13.81], [3.836, 0.393, 6.092], [2.869, 3.189, 7.322], [2.306, 7.59, 13.106], [0.127, 3.354, 7.626], [2.611, 5.975, 13.147], [7.943, 5.652, 6.043], [7.91, 9.407, 5.223], [10.498, 9.252, 9.847], [6.96, 10.434, 7.403], [2.337, 8.151, 10.48], [5.672, 6.67, 7.686], [6.789, 10.482, 5.782], [5.194, 10.15, 5.542], [2.235, 10.509, 9.432], [5.341, 6.166, 10.948], [5.534, 3.272, 6.448], [9.109, 9.136, 10.699], [0.074, 8.82, 5.746], [6.182, 8.06, 8.382], [6.534, 6.389, 6.355], [7.602, 4.289, 5.17], [2.514, 9.981, 5.84], [3.943, 3.288, 6.092], [4.908, 0.774, 10.174], [9.007, 8.393, 5.949], [7.279, 0.774, 15.329], [3.984, 0.674, 7.697], [2.973, 6.073, 6.261], [8.116, 2.613, 7.073], [3.692, 1.853, 5.338], [1.232, 2.786, 11.6], [1.514, 4.431, 9.412], [9.042, 3.619, 7.921], [3.614, 4.779, 5.438], [7.008, 1.477, 5.138], [7.088, 9.916, 19.421], [8.846, 6.849, 5.396], [4.371, 2.381, 12.317], [10.047, 4.717, 11.375], [8.65, 8.45, 7.547], [5.913, 5.393, 8.654], [3.554, 0.876, 9.209], [8.169, 2.783, 12.047], [8.696, 3.826, 10.992], [4.6, 2.309, 10.735], [6.149, 5.018, 10.19], [8.874, 7.654, 11.215], [5.683, 3.485, 10.429], [7.038, 2.917, 5.907], [7.877, 9.64, 9.762], [1.665, 5.462, 7.012], [6.709, 5.073, 16.706], [0.727, 6.255, 23.611], [9.325, 4.839, 17.851], [3.14, 4.449, 19.479], [8.367, 7.996, 21.602], [5.647, 1.001, 21.797], [10.409, 3.36, 15.745], [8.411, 2.744, 23.557], [4.535, 1.005, 17.866], [0.722, 2.755, 23.616], [5.558, 9.726, 18.141], [2.963, 8.095, 19.556], [0.419, 9.731, 18.325], [5.432, 6.375, 17.966], [0.72, 9.758, 23.618], [7.119, 4.496, 23.184], [8.041, 7.927, 19.484], [9.573, 9.748, 19.965], [4.338, 4.572, 17.831], [6.764, 7.982, 17.781], [4.346, 6.371, 19.806], [8.367, 4.494, 21.599], [8.411, 9.741, 23.563], [5.646, 4.501, 21.794], [1.869, 8.006, 23.188], [0.396, 1.003, 21.8], [2.972, 1.147, 19.193], [3.117, 8.012, 21.602], [4.166, 2.742, 20.003], [0.43, 0.337, 13.734], [8.367, 0.993, 21.604], [5.646, 8.004, 21.796], [9.48, 2.749, 19.997], [5.748, 5.435, 14.898], [0.394, 8.006, 21.802], [4.531, 2.752, 22.083], [7.118, 7.996, 23.187], [7.201, 2.74, 18.792], [1.781, 6.042, 19.728], [1.867, 1.006, 23.192], [8.416, 6.24, 23.557], [9.782, 2.75, 22.086], [7.504, 4.584, 14.131], [5.97, 2.749, 23.611], [3.162, 9.757, 23.562], [6.994, 6.04, 19.367], [2.133, 3.086, 18.462], [8.249, 4.384, 19.491], [8.74, 4.415, 15.881], [10.794, 6.292, 18.438], [2.193, 1.977, 15.058], [6.781, 10.373, 16.569], [8.427, 1.067, 19.407], [3.118, 4.504, 21.598], [3.168, 6.256, 23.552], [3.165, 2.759, 23.56], [9.784, 6.25, 22.085], [4.136, 8.185, 17.844], [9.444, 0.648, 17.765], [1.532, 7.97, 18.1], [9.78, 9.753, 22.089], [7.116, 0.996, 23.189], [4.385, 9.713, 19.893], [5.974, 6.25, 23.608], [4.534, 6.253, 22.08], [9.453, 6.239, 20.027], [0.396, 4.501, 21.8], [1.476, 5.724, 16.966], [1.881, 9.859, 19.77], [1.872, 4.503, 23.186], [4.53, 9.753, 22.087], [5.969, 9.749, 23.615], [3.117, 1.01, 21.605], [6.391, 2.698, 13.31], [2.403, 7.402, 16.049], [1.668, 0.673, 17.661], [8.713, 0.099, 14.811], [2.242, 1.52, 12.959], [7.492, 2.353, 15.77], [4.281, 5.895, 13.21], [9.466, 7.912, 18.071], [4.54, 8.317, 12.055], [2.14, 3.809, 16.121], [4.947, 3.673, 15.062], [5.652, 2.88, 17.167], [0.348, 9.231, 16.224], [6.532, 6.929, 13.335], [2.14, 5.489, 14.578], [4.567, 6.622, 15.989], [8.858, 8.402, 15.966], [0.347, 1.094, 15.835], [8.711, 6.461, 12.924], [9.128, 6.284, 15.314]]}, "notes_on_the_results": {"known_limit": "Where our DFT code holds a lanthanide's 4f shell in the core, it uses pslibrary's PAW files with an added f projector. That projector was set by agreement with VASP, so a repeat in VASP isn't wholly independent. "}, "run_times": ["melt and quench of 2 cells with the learned potential PET-MAD, 64 runs (164 atoms): 2,441 to 5,552 s each on 4 vCPUs (AMD EPYC, Intel Xeon).", "r²SCAN relaxation in our DFT code, 128 runs (164 atoms): 108 to 2,228 s each on 16 vCPUs (AMD EPYC, Intel Xeon).", "HSE06 single point in our DFT code, 4 runs (164 atoms): 458 to 1,429 s each on 16 vCPUs (AMD EPYC, Intel Xeon)."]}